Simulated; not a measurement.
{"film": "Ru", "face": "Ru(0001)", "precursor": "RuO4", "co_reactants": ["CH3CH2OH"], "about": "A calculated cycle of thermal atomic layer deposition (ALD), in growth on one face of the film itself, so it says nothing of nucleation on another material. Its values are calculated, and use a measurement only where they say so. The precursor and the process may never have been tried, and volatility wasn't calculated. * marks an adsorbed species, (g) a gas and (s) a solid. Formulas show which atoms are joined, and no multiple bonds.", "caveat": "In rev-vdW-DF2's tests of this slab with Cl, CO and an adatom, a finer k-mesh than the energies' moved an energy of adsorption by up to 0.01 eV (0.5%), a wider cell (where the site was the same) by 0.01 eV (0.6%), and more held layers by 0.07 eV (3.3%), where the percentages are of those energies' mean size.", "series": ["Thermal ALD on Ru(0001) with CH3CH2OH, in which the metal's precursor changes", "Thermal ALD on Ru(0001) from RuO4, in which the co-reactant changes", "Thermal ALD from RuO4 and CH3CH2OH, in which the film or its face changes"], "conditions": "RuO4 at 10 Pa for 2 s, then CH3CH2OH at 100 Pa for 10 s, each followed by 5 s in vacuum.", "method": {"slab": "The slab was cut from the crystal at rev-vdW-DF2's lattice (a = 2.711, c = 4.276 Å), and is 6.4 Å thick, with its lowest 50% of atoms held.", "dft": "Plane-wave PAW DFT in our DFT code. Each adsorbed fragment and each step was calculated alone on a slab about 11 to 14 Å wide. Learned potentials proposed poses and paths, and rev-vdW-DF2 gave the structures and the adsorbates' harmonic vibrations. r²SCAN+rVV10, optB88-vdW and RPBE are single points on those. optB88-vdW is close kin to rev-vdW-DF2, so their agreement shows little. RPBE has no dispersion, and can leave a molecule unbound on those structures, which acts as a false barrier to its landing, so its kinetics means little for bulky precursors.", "network": "The steps were listed by rule: the loss of each ligand, the scissions of small fragments, chosen transfers of H and of ligands, and the ways to volatile products. A step outside that list may be faster. A metal complex or silane that any of our cycles doses is taken only in the pose in which it lands, even where a step makes it on the face. Some have a form that is lower by 0.2 to about 2 eV, so such a step can be far too slow. A larger ligand breaks down only by the one or two routes that a rough search with the learned potential PET-MAD found easiest, and takes H in one order. That choice matters: for one Ru precursor, adding other cycles' carbon fragments cut the growth 7 to 600 times, and the precursor's own deposition thousands of times.", "rates": "Harmonic transition-state theory, on the adsorbates' own modes less a saddle's lowest, with those under 50 cm⁻¹ raised to that, and ideal gases with their full entropy. There's no tunnelling, and equivalent paths count once. Diffusion and a molecule's landing in its adsorbed state are assumed to have no barrier. An atom joins or leaves a solid, with no barrier, as a bare adatom. On a flat face a lone one usually lies well above the solid, so the last ligand may leave more easily at a real step or island. A metal atom can also do so with one of the face's O, as at a kink, and in a further run with one halogen. Either can give etching, which may or may not be real. Where DFT's layers of a compound film's own elements, or of Al or Zn, gather into islands, atoms also pass straight between those and the solids, which can speed etching as well as growth, though a step's values are a lone adatom's. Other atoms first have to leave theirs.", "simulation": "Our own mean-field rate equations, with 15 sites a nm² and nothing fitted to measurements, ran from the clean face for up to 100 cycles. Residues can go on building up for thousands, so even a growth that isn't marked as still changing may later fall, or stop. By-products never return, one with a metal, Si or B but no C or H leaves no faster than its vapour pressure in that functional allows (where it isn't also a reactant, and the calculated solids and 100 Pa of O2 can make it up; RPBE's is often many powers of ten above the others', and can give false etching), and the face keeps its structure. In a cycle, residues stay on top and block the face, and a solid that their chemical potentials favour is only noted. The precursor was also run by itself, on the steps that all its cycles on this face share, and once more with its metal's carbides, nitrides, oxides and phosphides free to grow and one atomic layer of the film within reach. Any carbon of its own can also become graphite, with no barrier, in a third such run, and in no other. In those three its own O, and its N except on a nitride, are crowded as its other fragments are. No other solid has a surface of its own, so the model can miss the growth of an oxide that ends a real window. The cycles ended sooner only where they repeated exactly, or were very slow to integrate. Any others are marked as still changing if their deposit varied by over 5% plus 0.005 atoms a nm² in the last 30, unless they swing. A swing's mean can depend on the time steps. Bare foreign adatoms that are under 1e-20 a site name no solid, unless the face also holds islands of them, or bare carbon chains.", "crowding": "A fragment's binding weakens as in DFT's layers of it, or of one with the same two or more atoms other than H, and steeply beyond the densest, which a small cell can make too sharp for a large ligand. Any other, and NH3, is raised by the layer's spreading pressure times its van der Waals footprint, and if it's volatile by at most its binding. Any attraction in DFT's layers is left out, unless single atoms gather into islands. A gas with a calculated vapour pressure counts as volatile above 1e-4 Pa, a sharp switch that can itself start or stop the growth. Only this cycle's own layers lend their curves, so another cycle on this face may crowd the same fragment differently. A molecule that may lie on top of the layer takes almost no room, so one that evaporates slowly can pile up past a layer. A metal complex's saddle is raised as its reactants are, and any other by the mean of its two sides. There are no hydrogen bonds between unlike species, so NH3 and H2O are hindered too much. In 5678 of our rev-vdW-DF2 calculations of a fragment or a saddle in a layer of another, made after this rule was chosen, the mean rise was 0.52 eV, and 0.80 eV by this rule, whose mean error was 0.50 eV (77% of the rises' mean size). 40% of those layers were of O, CO, Cl or F, and 75% on pure metals. A full layer can jam, since a step's products need their whole size in it, which can give a false lack of growth. Growth can be very sensitive to those sizes: making one residue 7% smaller cut one cycle's a hundredfold, and giving fragments that differ only in H their own sizes, in place of one, moved some onsets by over 200 K, in several functionals alike. The model also assumes that H crowds only H, that bare metal atoms crowd only each other, that a co-reactant's own O, N, halogen, Si, B, Al or Zn species crowd only each other (but for O beside a halide or oxide precursor), and that all the rest crowd each other. In DFT's layers those groups do crowd each other. The assumption stands in for a real layer's defects and for reactions on top of it, so the groups' amounts can add up to more than a real face holds. One further run has a single group. Where a layer was calculated in two cells, and its lone fragment binds more strongly in the wider one than in the narrower, that gain is left out, as is any smaller repulsion."}, "checks_against_measurements": ["This model missed our pass mark against published processes (70% of each outcome right, and temperatures within 50 K, better than guessing their median and 75% in order). So did an earlier version, whose cases guided its changes. It ran at its own doses, on flat faces, and is fitted to no case, but wasn't built blind to any. Growth counted, self-limited or not, at any temperature that the paper tried, unless one foreign solid stayed favoured. The figures are rev-vdW-DF2's. Its new cases are too few for a pass. Of 6 processes that grew the metal, it grew it in 3, but all of those are just old cases with one more dose. In 6 that grew an oxide or a nitride, it grew no metal, but nothing else either. For 7 precursors, its temperatures of decomposition were a mean 219 K from the published ones (42% of the absolute temperature; +162 K with its sign), or 120 K (23%; +40 K) if their carbon can become graphite, against 85 K for guessing their median. Many of the published ones are only upper bounds, and one is disputed. On the old cases, which are no test of the changes, it grew the metal in 19 of the 24 that did (RPBE in 4, and rev-vdW-DF2 in 2 if every adsorbate crowds every other), and wrongly in 3 of the 11 that didn't. It was off by 78 K (16%; +58 K) in 18 lowest reported temperatures of growth, against 47 K for guessing, and by 267 K (50%; +255 K) in 8 of decomposition, or 126 K (24%; +37 K) with graphite, against 86 K. Temperatures outside 50 to 650 °C count as those ends, and without graphite 9 of the 15 precursors didn't decompose below 650 °C. Most of the processes that grew the metal burn the ligands of Ru, Rh or Ir, and none confirms the model's growth from a chloride, or of a silicide or an aluminide.", "Against the tabulated enthalpies of 26 whole reactions of 12 precursors (halides, carbonyls and RuO₄), for each molecule of precursor, the mean absolute error was 1.57 eV (47% of the mean size) in rev-vdW-DF2, 1.59 (47%) in r²SCAN+rVV10, 1.94 (57%) in optB88-vdW and 1.76 (52%) in RPBE. Every one was too far uphill in every method, so the methods' spread doesn't show this error. VASP repeated three of them in all but RPBE, and was a further 0.05 to 0.36 eV uphill (2% to 13% of the error). In rev-vdW-DF2, 93 differences between them of over 0.3 eV (5.1 on average) were 15% off, and 95% had the right sign. So rev-vdW-DF2 missed our pass mark (0.5 eV and 15%). For 3 that burn two precursors' ligands, the mean absolute error was 5.53 eV (8.9% of the mean size) in rev-vdW-DF2, 4.46 (7.1%) in r²SCAN+rVV10, 5.67 (9.1%) in optB88-vdW and 4.88 (7.8%) in RPBE. So rev-vdW-DF2 missed our pass mark (the same).", "Against 15 barriers of small molecules on Ru, Rh, Ir and NiAl, derived from measurements (three are those of functionals that match molecular beams, one of them RPBE), the mean absolute error was 0.41 eV (46% of the mean size) in rev-vdW-DF2, 0.50 (55%) in r²SCAN+rVV10, 0.35 (39%) in optB88-vdW and 0.16 (18%) in RPBE. On average rev-vdW-DF2 put the 7 from the gas 0.56 eV (77%) too low, the 5 splittings on the surface 0.29 eV (31%) too low and the 3 recombinations 0.28 eV (22%) too high. In rev-vdW-DF2, 29 differences between them of over 0.2 eV (0.87 on average) were 58% off, and 86% had the right sign. So rev-vdW-DF2 missed our pass mark (0.2 eV and 25%, with differences under 50% off and 85% right in sign). RPBE met it. Trends between faces are barely tested. No measured case had a halogen, a precursor or a large ligand, or was on Mo or a silicide.", "Against 9 binding energies of H, O and small molecules on Ru, Rh and Ir, derived from measurements, the mean absolute error was 0.33 eV (29% of the mean size) in rev-vdW-DF2, 0.49 (43%) in r²SCAN+rVV10, 0.33 (29%) in optB88-vdW and 0.29 (25%) in RPBE. In rev-vdW-DF2, all of them were too strong. RPBE's error is mostly that of NH₃ and two alkanes, which it binds too weakly or not at all. In rev-vdW-DF2, 7 differences between them of over 0.2 eV (0.61 on average) were 25% off, and 100% had the right sign. So rev-vdW-DF2 missed our pass mark (0.2 eV and 25%, with differences under 50% off and 85% right in sign). Trends between faces are barely tested. No measured case had a halogen, a precursor or a large ligand, or was on Mo or a compound."], "this_network": {"fragments": 55, "steps": {"with a saddle": 108, "with no saddle on their lowest proposed path": 3}, "layers": 10}, "how_steps_are_given": "Each functional's list is the reaction energy and the barrier (electronic, in eV), and log10 of the rate constant per second at 200, 300 and 400 °C. All are for the bare face, and count from reactants that lie apart, so crowding changes them. A rate is the constant times each reactant's coverage, and a landing's is for one site at its dose's pressure. The bonds and the prefactor are rev-vdW-DF2's, and the prefactor goes with the electronic barrier at 300 °C. The lists of fastest steps rank only scissions, chosen transfers and desorption, and not additions or most other reverse steps, which may be faster.", "cycle": {"simulation": "rev-vdW-DF2's at 400 °C", "outcome": "no growth of Ru, with solid RuO2 favoured", "route": "A closed route for one unit of film, which doesn't run at any useful rate. It's pieced together from the commonest steps in any of that simulation's cycles, with a preference for taking up a co-reactant and for ordinary by-products.", "net": {"reaction": "RuO4(g) + 4 CH3CH2OH(g) → Ru(s) + 4 CH3CHO(g) + 4 H2O(g)", "electronic energy, and free energy at 200, 300 and 400 °C with each gas at 1 bar, in eV": {"rev-vdW-DF2": [-2.88, -5.55, -6.04, -6.53], "r²SCAN+rVV10": [-3.07, -5.75, -6.23, -6.72], "optB88-vdW": [-2.73, -5.41, -5.89, -6.38], "RPBE": [-2.89, -5.56, -6.05, -6.54]}, "agreement": "The functionals agree on the sign at 300 °C, where they differ by up to 0.34 eV, or 6% of its mean size.", "by_other_methods": {"about": "Enthalpy at 298 K, partly from measurement. The gases and the solid's free atoms are in each method, in Gaussians, with rev-vdW-DF2's vibrations. The atoms condense by their elements' measured enthalpies of sublimation (CRC Handbook, 2000), and a compound forms from its elements in rev-vdW-DF2. It has no spin–orbit coupling, whose lowering of a heavy atom would put deposition further downhill. No rate or simulation uses it. Against the tabulated enthalpies of 12 reductions of gaseous halides and oxides by H₂, the mean absolute error was 0.46 eV (20% of the mean size) in ωB97M-V, 0.55 (23%) in ωB97M(2) and 0.35 (15%) in CCSD(T). So ωB97M-V missed our pass mark (0.5 eV and 15%). On the 26 reactions by which the slabs' methods were checked, the mean absolute error was 0.72 eV (21% of the mean size) in ωB97M-V, 0.85 (25%) in ωB97M(2) and 0.32 (9.4%) in CCSD(T). On the 3 that burn ligands, the mean absolute error was 1.68 eV (2.7% of the mean size) in ωB97M-V, 1.68 (2.7%) in ωB97M(2) and 0.32 (2.1%) in CCSD(T) (on the 1 that gave a value). No scored case had Rh or Ir.", "enthalpy_at_25_°C_eV": {"CCSD(T)": -5.03, "ωB97M-V": -6.72, "ωB97M(2)": -4.34}}}, "doses": [{"dose": "RuO4", "sum": "RuO4(g) → Ru(s) + 4 O*", "steps": [{"step": "RuO4(g) → RuO4*", "rev-vdW-DF2": [-4.7, 0.0, 3.8, 3.8, 3.7], "r²SCAN+rVV10": [-5.44, 0.0, 3.8, 3.8, 3.7], "optB88-vdW": [-4.7, 0.0, 3.8, 3.8, 3.7], "RPBE": [-2.85, 0.0, 3.8, 3.8, 3.7]}, {"step": "RuO4* → RuO3* + O*, with no saddle by assumption", "note": "Many starts of RuO4* fell apart as they relaxed on the learned potential PET-MAD, so the simulation lets it split and rejoin with no saddle, beside any path that has one. DFT didn't test that.", "reaction_energy_eV": {"rev-vdW-DF2": -1.22, "r²SCAN+rVV10": -1.35, "optB88-vdW": -1.2, "RPBE": -1.35}}, {"step": "RuO3* → RuO2* + O*", "rev-vdW-DF2": [-0.76, 0.35, 9.2, 9.8, 10.3], "r²SCAN+rVV10": [-0.84, 0.37, 9.0, 9.7, 10.1], "optB88-vdW": [-0.76, 0.34, 9.2, 9.9, 10.3], "RPBE": [-0.4, 0.48, 7.8, 8.7, 9.3], "bonds_at_the_saddle": "Ru–O 2.14 Å", "log10_prefactor": 12.9}, {"step": "RuO2* → RuO* + O*", "rev-vdW-DF2": [-0.41, 0.2, 10.8, 11.2, 11.4], "r²SCAN+rVV10": [-0.41, 0.19, 10.9, 11.3, 11.5], "optB88-vdW": [-0.41, 0.2, 10.8, 11.2, 11.5], "RPBE": [-0.72, 0.21, 10.7, 11.1, 11.4], "bonds_at_the_saddle": "Ru–O 2.40 Å", "log10_prefactor": 13.0}, {"step": "RuO* → Ru(s) + O*, as at a kink, with no saddle by assumption", "reaction_energy_eV": {"rev-vdW-DF2": -1.85, "r²SCAN+rVV10": -2.03, "optB88-vdW": -1.77, "RPBE": -1.39}}]}, {"dose": "CH3CH2OH", "sum": "4 CH3CH2OH(g) + 4 O* → 4 CH3CHO(g) + 4 H2O(g)", "steps": [{"step": "CH3CH2OH(g) → CH3CH2OH*", "times": "4", "rev-vdW-DF2": [-0.83, 0.0, 5.1, 5.0, 5.0], "r²SCAN+rVV10": [-1.02, 0.0, 5.1, 5.0, 5.0], "optB88-vdW": [-0.88, 0.0, 5.1, 5.0, 5.0], "RPBE": [-0.03, 0.0, 1.5, 1.7, 1.8]}, {"step": "CH3CH2OH* + O* → CH3CH2O* + OH*", "times": "4", "rev-vdW-DF2": [-0.02, 0.45, 8.9, 9.5, 9.9], "r²SCAN+rVV10": [-0.03, 0.52, 8.3, 8.9, 9.4], "optB88-vdW": [-0.01, 0.47, 8.7, 9.3, 9.8], "RPBE": [0.13, 0.57, 7.7, 8.5, 9.0], "bonds_at_the_saddle": "O–H 1.28 Å, H–O 1.17 Å", "log10_prefactor": 13.5}, {"step": "CH3CH2O* → CH3CHO* + H*", "times": "4", "rev-vdW-DF2": [0.01, 0.74, 6.4, 7.6, 8.3], "r²SCAN+rVV10": [-0.02, 0.75, 6.2, 7.4, 8.2], "optB88-vdW": [0.1, 0.82, 5.5, 6.8, 7.7], "RPBE": [0.2, 0.87, 5.0, 6.4, 7.3], "bonds_at_the_saddle": "C–H 1.56 Å", "log10_prefactor": 14.0}, {"step": "CH3CHO* → CH3CHO(g)", "times": "4", "rev-vdW-DF2": [1.22, 1.22, 5.4, 7.5, 9.0], "r²SCAN+rVV10": [1.44, 1.44, 3.1, 5.6, 7.4], "optB88-vdW": [1.21, 1.21, 5.5, 7.6, 9.1], "RPBE": [0.2, 0.2, 13.0, 13.1, 13.1], "log10_prefactor": 18.3}, {"step": "2 OH* → H2O* + O*", "times": "4", "rev-vdW-DF2": [-0.2, 0.33, 9.9, 10.3, 10.6], "r²SCAN+rVV10": [-0.18, 0.43, 8.9, 9.5, 10.0], "optB88-vdW": [-0.21, 0.33, 9.9, 10.4, 10.7], "RPBE": [-0.39, 0.18, 11.5, 11.7, 11.8], "bonds_at_the_saddle": "O–H 1.30 Å, H–O 1.16 Å", "log10_prefactor": 13.3}, {"step": "H2O* → H2O(g)", "times": "4", "rev-vdW-DF2": [0.61, 0.61, 9.0, 9.9, 10.6], "r²SCAN+rVV10": [0.74, 0.74, 7.6, 8.8, 9.6], "optB88-vdW": [0.61, 0.61, 9.0, 10.0, 10.6], "RPBE": [0.17, 0.17, 13.0, 13.1, 13.1], "log10_prefactor": 15.3}, {"step": "H* + O* → OH*", "times": "4", "rev-vdW-DF2": [0.73, 1.64, -3.7, -0.7, 1.5], "r²SCAN+rVV10": [0.81, 1.77, -5.1, -1.8, 0.5], "optB88-vdW": [0.7, 1.64, -3.7, -0.7, 1.5], "RPBE": [0.67, 1.62, -3.5, -0.5, 1.6], "bonds_at_the_saddle": "O–H 1.33 Å", "log10_prefactor": 13.8}]}]}, "competing_reactions": {"fastest_steps_of_each_reactant_and_ligand": {"RuO4*": [{"step": "RuO4* → RuO3* + O*, with no saddle by assumption", "values": "as above"}, {"step": "RuO4* → RuO3* + O*", "note": "In DFT further bonds parted beyond its top.", "rev-vdW-DF2": [-1.22, 0.13, 10.3, 10.6, 10.7], "r²SCAN+rVV10": [-1.35, 0.08, 10.8, 11.0, 11.1], "optB88-vdW": [-1.2, 0.14, 10.1, 10.4, 10.6], "RPBE": [-1.35, 0.22, 9.3, 9.7, 10.0], "bonds_at_the_saddle": "Ru–O 2.11 Å", "log10_prefactor": 11.7}, {"step": "RuO4* → RuO4(g)", "rev-vdW-DF2": [4.7, 4.7, -33.4, -24.8, -18.8], "r²SCAN+rVV10": [5.44, 5.44, -41.3, -31.3, -24.3], "optB88-vdW": [4.7, 4.7, -33.4, -24.8, -18.8], "RPBE": [2.85, 2.85, -13.8, -8.6, -5.0], "log10_prefactor": 16.5}], "CH3CH2OH*": [{"step": "CH3CH2OH* + O* → CH3CH2O* + OH*", "values": "as above"}, {"step": "CH3CH2OH* → CH3CH2OH(g)", "rev-vdW-DF2": [0.83, 0.83, 8.0, 9.4, 10.3], "r²SCAN+rVV10": [1.02, 1.02, 6.0, 7.8, 9.0], "optB88-vdW": [0.88, 0.88, 7.5, 9.0, 10.0], "RPBE": [0.03, 0.03, 13.0, 13.1, 13.1], "log10_prefactor": 16.7}, {"step": "CH3CH2OH* → CH3CH2O* + H*", "rev-vdW-DF2": [-0.75, 0.72, 7.4, 8.4, 9.0], "r²SCAN+rVV10": [-0.83, 0.77, 6.9, 7.9, 8.6], "optB88-vdW": [-0.7, 0.77, 6.9, 7.9, 8.6], "RPBE": [-0.54, 0.85, 6.0, 7.1, 8.0], "bonds_at_the_saddle": "O–H 1.43 Å", "log10_prefactor": 14.7}]}, "the_precursor_alone": {"about": "One dose and purge of the precursor on the clean face at 400 °C, in rev-vdW-DF2's simulation.", "gases_given_off_less_taken_up_per_nm2": {"RuO4(g)": -3.5, "RuO3(g)": 0.018}, "left_on_each_nm2": {"O*": 14}, "one_of_its_routes": "RuO4(g) → Ru(s) + 4 O*", "steps": [{"step": "RuO4(g) → RuO4*", "values": "as above"}, {"step": "RuO4* → RuO3* + O*, with no saddle by assumption", "values": "as above"}, {"step": "RuO3* → RuO2* + O*", "values": "as above"}, {"step": "RuO2* → RuO* + O*", "values": "as above"}, {"step": "RuO* → Ru(s) + O*, as at a kink, with no saddle by assumption", "values": "as above"}]}, "by_thermodynamics": {"about": "Each reactant's most favourable overall reaction by itself or with the film, whatever its rate, among the calculated solids and this network's gases, by rev-vdW-DF2's free energy at 300 °C.", "RuO4": {"reaction": "Ru(s) + RuO4(g) → 2 RuO2(s)", "electronic energy, and free energy at 200, 300 and 400 °C with each gas at 1 bar, in eV": {"rev-vdW-DF2": [-3.74, -2.61, -2.39, -2.17], "r²SCAN+rVV10": [-4.71, -3.58, -3.36, -3.14], "optB88-vdW": [-4.13, -3.0, -2.77, -2.55], "RPBE": [-1.54, -0.41, -0.18, 0.04]}, "agreement": "The functionals agree on the sign at 300 °C, where they differ by up to 3.18 eV, or 146% of its mean size."}, "CH3CH2OH": {"reaction": "CH3CH2OH(g) → 1/2 CO2(g) + 3/2 CH4(g)", "electronic energy, and free energy at 200, 300 and 400 °C with each gas at 1 bar, in eV": {"rev-vdW-DF2": [-0.68, -1.36, -1.48, -1.6], "r²SCAN+rVV10": [-0.68, -1.36, -1.48, -1.6], "optB88-vdW": [-0.71, -1.4, -1.52, -1.63], "RPBE": [-0.92, -1.61, -1.72, -1.84]}, "agreement": "The functionals agree on the sign at 300 °C, where they differ by up to 0.24 eV, or 15% of its mean size."}}, "decomposition_in_the_gas": {"method": "Single points in Gaussian bases in our DFT code, on PBE0-D3(BJ) structures, for the single steps that a search with the learned potential OrbMol-v2 found likeliest. Saddles have transition-state theory's rates, and bonds that break without one a ceiling, from rejoining at every collision. The rates are for 10 Pa of the vapour in 100 Pa of N2, and are forward ones alone, so less is lost where the products rejoin. Surfaces, chains and routes of several steps aren't counted, and can be far faster. Against 5 measured rates of silanes' and aluminium alkyls' eliminations at high pressure, the rates were off by a mean factor of 18.1 in ωB97M-V, 19.8 in PBE0-D3(BJ) and 86.0 in r²SCAN-D4. As free-energy barriers, in ωB97M-V, 8 differences between them of over 0.2 eV (0.68 on average) were 29% off, and 100% had the right sign. So ωB97M-V missed our pass mark (tenfold, with differences under 50% off and 85% right in sign). No transition metal's rate was checked, nor the slowing at low pressure. These rates aren't in the simulation.", "RuO4": {"fastest_at_400_°C": "RuO4 → RuO3 + O", "doubts": ["Some of these results are doubtful; see the notes after them."], "log10 of a ceiling on the calculated channels' forward rate per second at 200, 300 and 400 °C": {"ωB97M-V": [-20.2, -14.3, -10.3], "PBE0-D3(BJ)": [-25.2, -18.4, -13.7], "r²SCAN-D4": [-33.4, -25.1, -19.3], "ωB97M(2)": [-27.5, -20.3, -15.3], "CCSD(T)": [-25.0, -18.2, -13.6]}, "notes_on_the_results": {"doubts": ["The total lacks RuO4 → RuO2 + O2, which has no rate but may be faster."]}}, "CH3CH2OH": {"fastest_at_400_°C": "CH3CH2OH → C2H4 + H2O", "log10 of the calculated channels' forward rate per second at 200, 300 and 400 °C": {"ωB97M-V": [-16.4, -11.2, -7.5], "PBE0-D3(BJ)": [-16.1, -10.9, -7.2], "r²SCAN-D4": [-14.7, -9.7, -6.2], "ωB97M(2)": [-16.9, -11.6, -7.8], "CCSD(T)": [-17.1, -11.8, -7.9]}}}}, "simulated_growth": {"about": "Simulated every 25 °C. Growth is the metal's atoms a nm² in the last cycle, and counts from 0.15. It's unlimited, as in chemical vapour deposition, if it's over 30 or if a dose of the precursor by itself still deposits over a quarter as much after 200 to 1,900 s of it, on the shared steps, which lack any traps or routes that this cycle's add. That deposit may then still be changing, by tenfold or more. What one reactant deposits otherwise is named at about that share, and etching is a net loss of the metal. Such rates assume an endless supply of gas. Self-limited growth needn't be saturated, since the cycle may clear the residues that stop a reactant by itself. A window is where growth is self-limited, the metal's share of the deposit is within 9 at.% of the film's, the precursor doesn't go on depositing with its residues, and no foreign solid is named. One is named only if it's favoured at the end of every dose (in unlimited growth, of the precursor's), among the elements and the incomplete set of compounds, nearly all binary, that were calculated. The face also has to hold over one atom a nm² of each of its foreign elements, even if only in whole ligands, so a solid may be favoured within a window too. Of several, the one that gains most for each of its atoms is named, though another may be more stable. All four functionals put every checked deposition from a halide, a carbonyl or RuO4 too far uphill, by about half of its enthalpy's mean size, so a lack of growth, or etching, may be false even where they agree.", "doubt": "RuO3 leaves as fast as its vapour pressure in the model allows at 425 to 650 °C in rev-vdW-DF2; 625 to 650 °C in r²SCAN+rVV10; 450 to 650 °C in optB88-vdW. That rate is an upper bound, and the pressure can be several powers of ten off, so any etching, onset or end of growth there is unsure. Up to 400 °C the film is etched as RuO3 in only some functionals (375 to 400 °C in RPBE), so that may be their error. At 375 °C that gas's vapour pressure is about 1e-7 Pa in rev-vdW-DF2, 1e-12 Pa in r²SCAN+rVV10, 1e-7 Pa in optB88-vdW and 1e4 Pa in RPBE.", "rev-vdW-DF2": {"outcomes": {"50 to 500 °C": "no growth of Ru, with solid RuO2 favoured", "525 to 650 °C": "no growth of Ru"}, "°C": [100, 150, 200, 250, 300, 350, 400], "Ru in a cycle": [0, 0, 0, 0, 0, 0, 0], "Ru from the precursor alone": [0.013, 0, 0, 0, 0, 0, 0], "at_400_°C_where_the_cycles_give_no_growth": {"left_on_each_nm2": {"O*": 15}}}, "r²SCAN+rVV10": {"outcomes": {"50 to 525 °C": "no growth of Ru, with solid RuO2 favoured", "550 to 650 °C": "unlimited growth, with solid RuO2 favoured; the precursor by itself deposits more if its residues can form RuO2"}, "°C": [100, 150, 200, 250, 300, 350, 400], "Ru in a cycle": [0, 0, 0, 0, 0, 0, 0], "Ru from the precursor alone": [0, 0.0074, 0.016, 0.0093, 0, 0, 0], "at_400_°C_where_the_cycles_give_no_growth": {"left_on_each_nm2": {"O*": 16}, "most_limiting_step": "None was found within a few cycles, but making O2* → O2(g) ten times faster both ways helps later. Over the last 20 of 200 more cycles the mean growth is 0.00039 with that haste, and 0.00024 without. No other step was followed so long."}}, "optB88-vdW": {"outcomes": {"50 to 575 °C": "no growth of Ru, with solid RuO2 favoured", "600 °C": "no growth of Ru", "625 to 650 °C": "etching; the precursor by itself deposits more if its residues can form RuO2"}, "°C": [100, 150, 200, 250, 300, 350, 400], "Ru in a cycle": [0, 0, 0, 0, 0, 0, 0], "Ru from the precursor alone": [0.0052, 0, 0, 0, 0, 0, 0], "at_400_°C_where_the_cycles_give_no_growth": {"left_on_each_nm2": {"O*": 14}, "most_limiting_step": "None was found within a few cycles, but making O2* → O2(g) ten times faster both ways helps later. Over the last 20 of 200 more cycles the mean growth is 0.00035 with that haste, and 2e-05 without. No other step was followed so long."}}, "RPBE": {"outcomes": {"50 to 125 °C": "no growth of Ru", "150 to 325 °C": "no growth of Ru, with solid RuO2 favoured", "350 to 650 °C": "etching"}, "°C": [100, 150, 200, 250, 300, 350, 400], "Ru in a cycle": [0, 0, 0, 0, 0, -0.83, -1.5], "Ru from the precursor alone": [0, 0, 0, 0, 0, -0.19, -1.5], "at_325_°C_where_the_cycles_give_no_growth": {"left_on_each_nm2": {"O*": 13}}}, "rev-vdW-DF2, if every adsorbate crowds every other": {"50 to 500 °C": "no growth of Ru, with solid RuO2 favoured", "525 to 550 °C": "no growth of Ru", "575 to 650 °C": "self-limited growth"}}, "one_simulated_cycle": {"about": "Cycle 100 of rev-vdW-DF2's simulation at 400 °C, on each nm². Only the largest amounts are given.", "doses": [{"dose": "RuO4", "gases_given_off_less_taken_up": {"RuO3(g)": 0.018, "RuO4(g)": -0.018}, "left_after_its_purge": {"O*": 15}}, {"dose": "CH3CH2OH", "gases_given_off_less_taken_up": {"O2(g)": 0.0056}, "left_after_its_purge": {"O*": 15}}]}, "simulated_window_up_to_400_°C": {"rev-vdW-DF2": "none", "r²SCAN+rVV10": "none", "optB88-vdW": "none", "RPBE": "none", "agreement": "No functional has one.", "rev-vdW-DF2, if every adsorbate crowds every other": "none"}}